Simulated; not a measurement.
{"material": "amorphous Sb₂₇Se₇₃", "nominal_atomic_percent": {"Sb": 27.0, "Se": 73.0}, "how_its_cells_were_made": "A learned potential (a NEP) cooled 6 melts of about 100 atoms (starting temperature 1200 K) at 0.7 K/ps, under 0.3 GPa, and another, PET-MAD, annealed them. VASP, in r²SCAN+rVV10 without spin, then relaxed each glass's atoms and volume at 0 K. The melts were cooled under a load, which was chosen to bring six trial glasses near their measured densities. So fast a quench leaves more disorder than a real glass has, and the composition may really crystallise or unmix.", "cell": "Number 6 of 6. One cell's values scatter about the glass's.", "atoms_in_the_cell": {"Sb": 28, "Se": 75}, "structure": {"method": "A learned potential's quench, last relaxed in r²SCAN+rVV10 by our DFT code.", "cubic_cell_side_angstrom": 14.679, "positions_angstrom": {"Sb": [[2.75, 11.02, 9.55], [8.68, 5.86, 5.34], [12.43, 14.47, 5.36], [10.46, 4.39, 8.38], [12.9, 7.2, 9.0], [9.11, 4.98, 12.82], [4.74, 6.18, 12.6], [11.97, 1.47, 9.0], [9.35, 2.24, 4.76], [13.46, 5.05, 0.95], [6.96, 12.4, 14.29], [7.09, 9.04, 1.07], [10.36, 12.13, 8.33], [7.54, 9.53, 5.16], [8.96, 14.6, 1.85], [2.9, 0.2, 11.7], [6.49, 11.84, 8.63], [12.91, 9.69, 12.01], [5.17, 6.84, 4.1], [10.57, 13.06, 12.18], [5.84, 1.6, 2.51], [13.66, 8.9, 1.96], [0.98, 3.36, 13.13], [7.33, 6.9, 9.65], [1.77, 5.35, 4.01], [0.95, 7.03, 12.12], [2.47, 4.83, 7.54], [6.66, 5.01, 1.27]], "Se": [[1.73, 10.34, 7.18], [6.92, 7.59, 12.15], [8.49, 10.2, 8.45], [4.82, 13.1, 3.23], [9.02, 13.74, 6.69], [4.86, 13.94, 14.65], [10.03, 6.8, 7.4], [9.2, 7.93, 3.83], [13.95, 2.53, 2.87], [13.84, 3.15, 8.48], [13.73, 6.5, 3.09], [3.29, 12.8, 13.24], [5.46, 10.24, 14.17], [8.08, 4.52, 10.25], [10.11, 5.05, 0.81], [12.24, 2.76, 12.37], [9.25, 9.46, 13.19], [1.3, 11.39, 11.49], [9.41, 13.95, 9.97], [0.3, 14.32, 4.66], [12.11, 0.86, 0.31], [0.74, 12.69, 1.97], [3.71, 0.48, 3.5], [2.78, 7.72, 3.8], [0.49, 5.81, 6.24], [8.39, 14.65, 14.0], [3.97, 4.52, 5.38], [6.15, 13.05, 5.15], [6.89, 3.88, 13.6], [9.5, 12.46, 4.73], [1.16, 9.22, 0.56], [12.89, 0.71, 11.38], [0.47, 1.97, 4.89], [13.0, 14.05, 7.89], [5.63, 9.49, 3.25], [1.33, 5.27, 0.2], [8.25, 11.48, 1.59], [2.26, 1.39, 7.62], [6.75, 2.6, 4.73], [8.53, 3.19, 7.24], [5.02, 6.95, 0.55], [8.36, 11.38, 12.04], [3.2, 8.28, 12.27], [9.89, 2.45, 12.49], [5.27, 11.21, 6.38], [12.73, 6.99, 13.98], [4.48, 3.69, 1.78], [1.77, 11.12, 3.3], [12.33, 3.58, 6.59], [0.06, 11.2, 0.04], [6.09, 7.72, 6.39], [10.63, 4.48, 4.32], [14.16, 10.85, 7.69], [11.22, 8.14, 10.75], [5.02, 5.65, 9.58], [5.09, 10.01, 9.94], [11.49, 13.91, 1.97], [9.22, 2.44, 1.88], [11.24, 10.42, 14.01], [1.84, 4.81, 11.11], [0.36, 8.32, 9.9], [3.17, 2.07, 13.56], [14.61, 9.96, 4.22], [4.64, 1.66, 7.59], [12.76, 9.05, 7.12], [14.28, 0.15, 14.64], [11.81, 11.95, 4.96], [3.65, 13.34, 8.95], [0.84, 1.83, 1.27], [10.65, 7.32, 0.45], [2.14, 13.76, 7.12], [5.46, 0.38, 11.2], [5.17, 2.25, 9.8], [3.39, 7.03, 8.54], [12.4, 11.88, 10.69]]}}, "density": {"method": "The volume that VASP's r²SCAN+rVV10 gave after the learned potential's quench.", "known_error": "It was about 4% under the measured density in 32 chalcogenide glasses and films.", "g_per_cm3": 4.9}, "thermal_conductivity": {"method": "Calculated by the harmonic theory of Allen and Feldman, in r²SCAN+rVV10 without spin, by our plane-wave PAW DFT code. That relaxed the cell's atoms again at its volume, to 0.003 eV/Å, and found its force constants by perturbation theory, at 300 eV and Γ. They were interpolated to 4×4×4 wavevectors, with the long-ranged forces of the Born charges. A mode's diffusivity sums its couplings to the others by the heat flux, and we gave that sum's delta function a Gaussian's standard deviation of 0.32 meV, which is four spacings of the lower half of the modes. The modes have Bose–Einstein statistics, and the structure is frozen at every temperature. Anharmonicity, the long free paths of sound waves, any electrons' heat and a film's interfaces are left out.", "known_error": "It usually reads low, and it failed its check on changes. For about 35 chalcogenide glasses and films at room temperature, it gave a median of about 0.75 of the measured value, and 0.6 to 1.15 for eight in ten. Most bulk selenides read about 0.7, as did Ge₂Sb₂Te₅, the best-measured film, while one laboratory's films and two Te-rich glasses mostly read high. It followed the changes among bulk Ge–Ga–Se glasses, but among like tellurides it did worse than assuming none. Other temperatures are unchecked, and many such glasses soften or crystallise below 600 K.", "at_300_k_w_per_m_k": 0.155, "along_x_y_and_z_at_300_k_w_per_m_k": [0.141, 0.164, 0.159], "by_temperature_w_per_m_k": {"100 K": 0.141, "150 K": 0.149, "200 K": 0.152, "250 K": 0.154, "300 K": 0.155, "400 K": 0.155, "500 K": 0.156, "600 K": 0.156}}, "run_times": ["r²SCAN+rVV10 relaxation, perturbation theory with a field and Allen–Feldman sums in our DFT code (103 atoms): 4,467 s on 16 vCPUs (AMD EPYC)."]}